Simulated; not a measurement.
{"fragment": "Ir(CH2CHCH2)(CH2CCH2)", "formula": "IrC6H9", "face": "IrSi(011)", "about": "Part of a network of reactions for the thermal atomic layer deposition of IrSi on itself. The slab was cut from the crystal at rev-vdW-DF2's lattice (a = 5.556, b = 3.295, c = 6.265 Å), and is 7.4 Å thick, with its lowest 50% of atoms held and Si outermost. In rev-vdW-DF2 it had the lowest surface energy, by only 1 to 3%, of 38 endings of 9 low-index faces that aren't polar, each in its smallest cell, at chemical potentials midway between those of the film's equilibria with its two neighbouring solids. In rev-vdW-DF2's tests of this slab with Cl, CO and an adatom, a finer k-mesh than the energies' moved an energy of adsorption by up to 0.03 eV (1.6%), and more held layers by 0.07 eV (4.1%), where the percentages are of those energies' mean size.", "method": "Plane-wave PAW DFT. rev-vdW-DF2 made the structures and vibrations, from starts that learned potentials proposed, and r²SCAN+rVV10, optB88-vdW and RPBE are single points on those structures. optB88-vdW is close kin to rev-vdW-DF2, so their agreement shows little, and RPBE has no dispersion, so it binds large fragments too weakly. A star marks what is adsorbed. Each fragment is alone in its cell on a clean face, where a film that grows is crowded and rough. Energies are electronic, with no zero-point energy unless they say so. The slab is Ir48Si48, with its lowest 48 atoms held, in a cell of 1.57 nm² by 25 Å, with a dipole correction. Its k-mesh is 2×2 shifted for structures and 2×2 shifted for energies, which are extrapolated from a Gaussian smearing of 0.2 eV. Each energy had a search for lower electronic states. rev-vdW-DF2's also tested for a magnet, and the other methods have spin only where it found one. Free molecules and solids were relaxed in rev-vdW-DF2 too, in cells and meshes of their own, and each method has one cutoff for them and the slab. Atoms count as bonded within 1.22 times the sum of their covalent radii plus 0.1 Å, and hollows of different stacking aren't told apart. Wavenumbers are with the slab held still, so by the reduced mass the stretch of a bond to one of its atoms is too low, by up to about half where that atom is much the lighter.", "search": "The learned potential PET-MAD relaxed 112 starts, which were made by docking it at random sites. It then tried 96 changes to the lowest. Another learned potential relaxed 144 more starts. DFT relaxed 3 of the proposed structures.", "known_errors": ["Against 9 binding energies of H, O and small molecules on Ru, Rh and Ir, derived from measurements, the mean absolute error was 0.33 eV (29% of the mean size) in rev-vdW-DF2, 0.49 (43%) in r²SCAN+rVV10, 0.33 (29%) in optB88-vdW and 0.29 (25%) in RPBE. In rev-vdW-DF2, all of them were too strong. RPBE's error is mostly that of NH₃ and two alkanes, which it binds too weakly or not at all. In rev-vdW-DF2, 7 differences between them of over 0.2 eV (0.61 on average) were 25% off, and 100% had the right sign. So rev-vdW-DF2 missed our pass mark (0.2 eV and 25%, with differences under 50% off and 85% right in sign). Trends between faces are barely tested. No measured case had a halogen, a precursor or a large ligand, or was on Mo or a compound.", "In all 26 whole reactions that were checked against tabulated enthalpies (of metal halides, carbonyls and RuO₄), all four methods put the way from the gaseous precursor to the film too far uphill, by a mean 1.6 to 1.9 eV a molecule (47% to 57% of the mean size). Their spread doesn't show this error, and how it's shared among the steps is unknown.", "A random 75 early fragments were searched again, about three times as hard and from another seed. In rev-vdW-DF2 that found a state over 0.1 eV lower (3% of a mean formation energy) in 6 of them, by at most 0.8 eV. The larger ones among them had had about 50 to 65 starts on PET-MAD, where later ones have 112."], "formation_energy_eV": {"reaction": "Ir(solid) + 6 CH4(g) → Ir(CH2CHCH2)(CH2CCH2)* + 7.5 H2(g)", "rev-vdW-DF2": 4.85, "r²SCAN+rVV10": 5.12, "optB88-vdW": 5.0, "RPBE": 6.78, "range": "1.93 eV, 35% of their mean size (0.27 eV without RPBE)", "signs": "agree"}, "in_rev-vdW-DF2": {"bonded": "Ir to 4 Ir and 2 Si; C to 1 Si (×2); C to 1 Ir", "bonds_to_the_slab_Å": {"Ir1–Si(s)": [2.4, 2.66], "Ir1–Ir(s)": [2.72, 2.89, 2.91, 3.04], "C10–Si(s)": [1.96], "C13–Ir(s)": [2.16], "C14–Si(s)": [1.91]}, "own_bonds_Å": {"Ir1–C2": 2.19, "Ir1–C5": 2.15, "C2–C5": 1.43, "Ir1–C7": 2.17, "C5–C7": 1.43, "Ir1–C13": 2.18, "C10–C13": 1.51, "C13–C14": 1.53}, "bader_charge_e": -1.34, "bader_charges_e": {"Ir1": 0.02, "C2": -0.09, "C5": -0.08, "C7": -0.09, "C10": -0.57, "C13": -0.2, "C14": -0.62}, "work_function_eV": {"clean": 4.95, "with_it": 4.45}, "d_band_centre_of_the_bonded_atoms_when_clean_eV": -2.11, "largest_move_of_a_slab_atom_Å": 0.31, "poses_and_their_eV_above_it_on_the_structures_mesh": [["Ir to 4 Ir and 2 Si; C to 1 Si (×2); C to 1 Ir", 0.0], ["Ir to 4 Ir and 2 Si; C to 1 Si (×2); C to 1 Ir", 0.07], ["Ir to 4 Ir and 2 Si; C to 1 Si (×3); C to 1 Ir", 0.26]], "structure_Å": "Ir1 0.00 0.00 1.03; C2 -0.19 1.15 2.89; H3 0.73 1.02 3.45; H4 -0.55 2.18 2.81; C5 -1.15 0.09 2.85; H6 -2.22 0.28 2.76; C7 -0.62 -1.23 2.71; H8 0.28 -1.50 3.28; H9 -1.30 -2.06 2.50; C10 2.96 1.36 1.79; H11 3.49 1.29 2.76; H12 2.40 2.31 1.73; C13 2.14 0.16 1.41; C14 2.74 -1.15 1.93; H15 2.04 -1.77 2.51; H16 3.67 -1.01 2.50; Si(s) -0.17 -0.09 -1.62; Ir(s) 0.57 -2.27 -0.70; Ir(s) 0.06 2.29 -0.97; Ir(s) 2.05 0.20 -0.75; Ir(s) -2.03 -1.22 -0.62; Si(s) -1.86 1.15 0.05; Si(s) 4.08 1.43 0.17; Si(s) 2.95 -1.89 0.19"}, "run_times": ["a search for a fragment's poses with the learned potential PET-MAD (112 atoms): 755 s on 16 vCPUs (AMD EPYC).", "relaxations with a learned potential, and not DFT (112 atoms): 25 s on one shared H100.", "rev-vdW-DF2 relaxation of a slab, 4 runs (96 to 112 atoms): 55 to 337 s each on 16 vCPUs (AMD EPYC).", "rev-vdW-DF2 single point on a slab, with a search for lower electronic states, 3 runs (96 to 112 atoms): 29 to 266 s each on 16 vCPUs (AMD EPYC).", "r²SCAN+rVV10 single point on a slab, with a search for lower electronic states, 2 runs (96 to 112 atoms): 116 to 168 s each on 16 vCPUs (AMD EPYC).", "optB88-vdW single point on a slab, with a search for lower electronic states, 2 runs (96 to 112 atoms): 31 to 44 s each on 16 vCPUs (AMD EPYC).", "RPBE single point on a slab, with a search for lower electronic states, 2 runs (96 to 112 atoms): 21 to 34 s each on 16 vCPUs (AMD EPYC, Intel Xeon).", "rev-vdW-DF2 force constants of an adsorbate by finite differences in the DFT code, 3 runs (112 atoms): 721 to 2,108 s each on 16 vCPUs (AMD EPYC, Intel Xeon)."]}